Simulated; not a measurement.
{"film": "amorphous Y₂O₃", "guest": "Ag", "charge": "+1", "method": "Plane-wave PAW DFT in our DFT code, at Γ, in fixed periodic cells with one added atom of the guest. Many starts were proposed by a learned potential, and r²SCAN found every structure here, with a cutoff of 330 eV, coarse grids and a held total spin. Energies are single points at those structures, with a free spin and the program's search for lower electronic states, in r²SCAN, r²SCAN+rVV10 and PBEsol at 570 eV, and in HSE06 and DD-PBE0 at 510 eV. (The cutoffs are smooth, and the program's warnings quote their upper ends, 10% higher.) Another method may prefer another site, spin or path than r²SCAN's. DD-PBE0 is PBE0 with 1/ε∞ of exact exchange, here 0.26. A full shell with a wide gap was tested for a magnetic state only in r²SCAN. There is no spin–orbit coupling, and no thermal or zero-point term. A cell's highest filled and lowest empty Kohn–Sham levels are given where they lie at the guest, shifted for its images, which can put them outside the gap.", "cells": "The film is modelled by 6 periodic cells, with no surface, which were chosen from 12 for a low energy and a wide gap. First the learned potential PET-MAD-S 1.6 quenched them from the melt at a median rate of about 600 K/ps, with springs to keep hot anions from pairing. r²SCAN, in an earlier build of our DFT code, then aged each by keeping whichever of over 100 local disturbances lowered it, and r²SCAN+rVV10 relaxed it to zero stress. This record uses 1 of them. Cell 1 is left out, as its film partly crystallised during the searches.", "check_against_measurements": "This film and charge haven't been checked. In the method's main check, which it missed, singly charged ions' barriers in SiO₂ and As₂Se₃ were about a quarter too low. Six looser comparisons were from 56% too low to 31% too high, and four disputed or doubtful measurements were missed by factors of 2 to 9.", "known_errors": "Cells' barriers scatter by a median 21% of their mean. A missed chain leaves a barrier too high, and a missed site too low. Searched twice as hard from another seed, 11 barriers under 2.8 eV moved by a mean of 7% (37% at worst). Higher ones are usually too high: 11 moved by a mean of 12% (39% at worst), mostly downwards. The RPA, at r²SCAN's structures, differed from 113 full shells' barriers by a mean of 4%, and VASP's r²SCAN from 14 barriers by 1%. In cells four times as large, 9 barriers at charge +1 moved by a mean of 1.4%, and 3 other saddles weren't found again. Real films have rarer and deeper traps, and other defects, than a few small cells do.", "film_alone": {"atoms_in_a_cell": {"O": 63, "Y": 42}, "density_g_per_cm3": 5.19, "r²SCAN_permittivity_at_Γ_as_a_median_of_three_cells": {"static": 17.87, "optical": 3.85}, "gap_at_Γ_eV": {"r²SCAN": 4.22, "r²SCAN+rVV10": 4.15, "PBEsol": 3.64, "HSE06": 5.21, "DD-PBE0": 6.03}}, "definitions": "A cell's barrier is the highest top on the lowest chain of hops found that takes the guest from its lowest site to a site at least 10 Å away, and counts from the lowest site. The search, in r²SCAN, pulled the guest from the low sites in many directions, ran elastic bands between some of them, converged the saddles that mattered, and relaxed to both sides of each. The other methods were run only at the first site and r²SCAN's one or two highest tops, so they can miss their own highest. It's that atom's own barrier, with no field and no other defect. The charge is the whole cell's, and the barrier has no correction for its images. The film's strain energy is that of its atoms as they stand, with the guest taken away, over the untouched film. Its lasting change compares the last site with the first, each emptied and relaxed. Two of the film's atoms count as bonded up to 0.33 Å over their covalent radii's sum, unless both are Si, Ge, B or P and they share two or more N, O or C neighbours. A bond is listed as broken or made only if their distance also changes by over 0.5 Å, and a metal's contacts with metals, Si or Ge aren't listed.", "this_charge's_mean_energy_over_the_stablest_at_mid-gap_eV": {"r²SCAN": 0.0, "HSE06": 0.0}, "methods_spread_percent_of_r²SCAN's": 7, "rates": {"about": "log₁₀ of the rate a second of such a move, from each method's mean barrier, with an assumed prefactor of 10¹³ a second, no field, and the film and the charge unchanged. An error of 0.2 eV is 1.5 powers of ten at 400 °C.", "100 °C": {"r²SCAN": -25.0, "r²SCAN+rVV10": -24.7, "PBEsol": -23.1, "HSE06": -25.9, "DD-PBE0": -25.9, "r²SCAN's_slowest_and_fastest_cells": [-24.9, -24.9]}, "400 °C": {"r²SCAN": -8.0, "r²SCAN+rVV10": -7.9, "PBEsol": -7.0, "HSE06": -8.6, "DD-PBE0": -8.6, "r²SCAN's_slowest_and_fastest_cells": [-8.0, -8.0]}}, "by_cell": {"cell 2": {"search": "5 paths that a learned potential proposed, 212 pulls and 16 bands met 99 sites and 22 converged saddles, in 10,926 force calls, of which the last 4,853 gained little or nothing.", "r²SCAN": {"lowest_site": {"film's_bonds_changed": {"broken": {"Y–O": 1}, "made": {"Y–O": 1}}, "neighbours_Å": "O 2.10, O 2.16, O 2.62, O 2.67, Y 3.15", "guest's_Bader_charge_e": 0.48, "cell's_moment_μB": 0, "highest_filled_level": {"over_the_film's_valence_edge_eV": 0.3, "share_on_the_guest": 0.37}, "film's_strain_energy_eV": 0.59, "atoms_within_3.6_Å_of_the_guest_xyz": "O -1.38 0.82 1.36; O 1.60 -0.69 -1.27; O 2.14 0.14 1.49; O -1.68 -1.49 -1.45; O -0.47 1.96 -2.02; Y 0.45 1.74 2.31; Y 0.37 -2.39 -1.92; Y -2.04 0.54 -2.34; O 1.47 2.78 0.70; Y 1.28 0.71 -3.00; Y 2.86 -1.70 0.30; Y -2.32 -2.51 0.49"}, "highest_top": {"distance_from_the_lowest_site_Å": 9.6, "film's_bonds_changed_since_then": {"broken": {"Y–O": 12}, "made": {"Y–O": 11}}, "neighbours_Å": "O 2.09, O 2.32, O 2.39, O 2.39, Y 2.61", "guest's_Bader_charge_e": 0.47, "cell's_moment_μB": 0, "highest_filled_level": {"over_the_film's_valence_edge_eV": 0.42, "share_on_the_guest": 0.28}, "film's_strain_energy_eV": 3.03, "atoms_within_3.6_Å_of_the_guest_xyz": "O -0.23 -2.07 -0.17; O 1.06 1.67 -1.21; O -1.23 2.03 0.25; O -0.39 -0.46 2.32; Y 0.88 2.23 1.02; Y -1.97 -1.55 -1.37; Y -1.19 2.14 -1.93; Y 0.55 -2.39 1.92; O 2.18 0.81 2.22; O -0.11 -1.45 -2.89; Y 1.45 0.24 -2.99; Y 1.63 -2.72 -1.24; O -2.43 0.31 -2.38; O 2.95 -0.69 -1.64"}, "hops": [{"top_eV": 1.79, "neighbours_at_the_top_Å": "O 2.14, O 2.34, O 2.35, O 2.39, Y 2.67, Y 2.79, Y 2.91, Y 2.91", "next_site_eV": 0.31, "neighbours_there_Å": "O 2.02, O 2.02, O 2.57, Y 3.09", "guest_moves_Å": 7.8, "film's_largest_move_Å": 1.4, "lesser_sites_passed": 5}, {"neighbours_at_the_top_Å": "O 2.09, O 2.32, O 2.39, O 2.39, Y 2.61", "next_site_eV": 0.78, "neighbours_there_Å": "O 2.14, O 2.28, O 2.35, O 2.47, Y 2.90, Y 2.98", "guest_moves_Å": 4.9, "film's_largest_move_Å": 0.8}], "film's_bonds_changed_at_the_end": {"broken": {"Y–O": 7}, "made": {"Y–O": 5}}, "lasting_change_in_the_film_eV": -0.05}}}, "doubts": ["Some of these results are doubtful; see the notes after them."], "notes_on_the_results": {"doubts": ["In cell 2 a clearly lower chain also goes 10 Å, but was followed only as far as a shallow site, so the barrier may be too high."]}, "run_times": ["further relaxations at one charge, in r²SCAN at the searches' cutoff, in our DFT code (106 atoms): 69 s on one H100.", "a stretch of the search for hops, in r²SCAN at the searches' cutoff, in our DFT code, 2 runs (106 atoms): 362 to 751 s each on one H100.", "searches for saddles and their ends with a learned potential, and not DFT, 2 runs (106 atoms): 371 to 436 s each on one shared H100.", "saddles from proposed paths, in r²SCAN at the searches' cutoff, in our DFT code (106 atoms): 49 s on one H100.", "bands that could complete a lower chain, in r²SCAN at the searches' cutoff, in our DFT code (106 atoms): 47 s on one H100.", "single points in r²SCAN, with the search for lower states, in our DFT code, 3 runs (105 to 106 atoms): 186 to 359 s each on 8 vCPUs (AMD EPYC 9755).", "single points in r²SCAN, then r²SCAN+rVV10, then PBEsol, with the search for lower states, in our DFT code, 2 runs (106 atoms): 139 to 161 s each on 8 vCPUs (AMD EPYC 9755).", "single points in HSE06, then DD-PBE0, with the search for lower states, in our DFT code, 2 runs (106 atoms): 15 to 21 s each on one H100.", "relaxations of the film with the guest taken out, in r²SCAN at the searches' cutoff, in our DFT code (105 atoms): 259 s on 4 vCPUs (AMD EPYC 9755)."]}